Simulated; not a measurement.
{"formula": "BaV(SO4)2", "space_group": "R-3", "property": "Bader charges", "method": {"name": "r²SCAN+U (U = 1 eV on V), with Bader's analysis of the density", "program": "our DFT code", "known_error": "In our tests on over 100 crystals, our DFT code's and VASP's mean charges of an element differed by 0.01 e in the median, and by about 0.3 e at most, in perchlorates, where our DFT code's match a calculation with all the electrons."}, "notes": ["A Bader charge is not an oxidation state: in a salt it's usually smaller, and in an alloy it also counts how the atoms share the space.", "Our own script averages the atoms' charges, and gives any maximum of the density on a bond between two like atoms of a non-metal or metalloid to those atoms.", "The remaining notes are on the crystal's structure and ground state.", "In our tests on oxides, the gap in r²SCAN with a U missed measured ones by 0.5 eV on average, and was about as often too wide as too narrow.", "r²SCAN+U can choose the wrong magnetic order, or give one to a crystal that really has none."], "caution": "The crystal's structure or ground state is in some doubt; see the notes after the results.", "structure": {"cell": {"a": 4.932, "c": 22.141}, "sites": [["Ba", "3a", 0, 0, 0], ["V", "3b", 0, 0, 0.5], ["S", "6c", 0, 0, 0.2449], ["O", "6c", 0, 0, 0.312], ["O", "18f", 0.0133, 0.2922, 0.2246]], "relaxed_in": "r²SCAN+U (U = 1 eV on V)", "starting_structure": "a calculated one from the Alexandria database"}, "values": {"mean_charges_e": {"Ba": 1.71, "V": 1.63, "S": 4.07, "O": -1.44}, "mean_basin_volumes_Å3": {"Ba": 23.6, "V": 10.4, "S": 3.4, "O": 14.3}}, "ground_state": {"method": "r²SCAN+U", "program": "our DFT code", "energy_above_hull_meV_per_atom": 44, "magnetic_order": "ferromagnetic", "kind_of_order_is_decided_in_this_method": false}, "notes_on_the_results": {"notes": ["The remaining notes are on the crystal's structure and ground state.", "The magnetic order is undecided, since the lowest states are too close to rank with confidence."]}, "run_times": {"this_property": ["Our DFT code, r²SCAN+U single point with Bader charges (12 atoms, 256 k-points, spin-polarised): 17 s on 16 vCPUs (AMD EPYC)."]}}